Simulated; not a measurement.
{"formula": "Ni2GeO4", "space_group": "Fd-3m", "property": "dielectric response", "method": {"name": "PBEsol+U (U = 6.2 eV on Ni) perturbation theory, at 0 K, in its magnetic order and averaged over that order's domains", "program": "dft", "known_error": "In our tests of PBEsol on magnetic insulators, nearly all with a U, the electronic permittivity was typically 17% above the measured one (17 crystals, whose mean errors ran from 5 to 40%), and the static one typically 15% off, mostly too high, and at worst by about 43% (19, many measured at room temperature)."}, "notes": ["The indices and the reflectance, at normal incidence, hold well below the gap and above the vibrations, and the polarisability is by Clausius and Mossotti's relation.", "Tensors have x along a and y in the plane of a and b, and a Born tensor is that of the atom at its site's listed position, with a row for each direction of the field.", "The listed frequencies are harmonic, at Γ and transverse, with each degenerate set given once. Stability away from Γ wasn't calculated.", "The remaining notes are on the crystal's structure and ground state.", "In our tests on oxides of divalent Mn or Ni, the gap in r²SCAN with a U was mostly too narrow, by up to 1.8 eV.", "r²SCAN+U can choose the wrong magnetic order, or give one to a crystal that really has none."], "caution": "The crystal's structure or ground state is in some doubt; see the notes after the results.", "values": {"static_permittivity": 9.34, "electronic_permittivity": 4.68, "ionic_permittivity": 4.66, "refractive_index": 2.16, "principal_refractive_indices": [2.164, 2.164, 2.164], "birefringence": 0.0, "reflectance_below_the_gap": 0.135, "electronic_polarisability_Å3_per_formula_unit": 9.21, "static_permittivity_tensor": [[9.34, 0, 0], [0, 9.34, 0], [0, 0, 9.34]], "electronic_permittivity_tensor": [[4.68, 0, 0], [0, 4.68, 0], [0, 0, 4.68]], "born_charges_e": [{"site": "Ni", "mean": 2.14, "tensor": [[2.14, -0.12, -0.12], [-0.12, 2.14, -0.12], [-0.12, -0.12, 2.14]]}, {"site": "Ge", "mean": 3.59}, {"site": "O", "mean": -1.97, "tensor": [[-1.97, -0.38, -0.38], [-0.38, -1.97, -0.38], [-0.38, -0.38, -1.97]]}], "infrared_active_frequencies_cm-1": [186, 321, 415, 638], "permittivity_that_each_adds": [0.4, 0.93, 2.13, 1.2], "other_optical_frequencies_cm-1": [163, 202, 226, 325, 326, 337, 404, 478, 489, 644, 711, 735], "highest_polar_longitudinal_frequency_cm-1": 741}, "structure": {"origin_choice": 2, "cell": {"a": 8.239}, "sites": [["Ni", "16c", 0, 0, 0], ["Ge", "8b", 0.375, 0.375, 0.375], ["O", "32e", 0.2503, 0.2503, 0.2503]], "relaxed_in": "r²SCAN+U (U = 2.4 eV on Ni)", "starting_structure": "a calculated one from the Materials Project"}, "ground_state": {"method": "r²SCAN+U", "program": "dft", "energy_above_hull_meV_per_atom": 0, "magnetic_order": "antiferromagnetic"}, "notes_on_the_results": {"notes": ["Perturbation theory here doesn't take r²SCAN+U with spin, so the crystal was relaxed again in PBEsol+U, with a U of 6.2 eV on Ni. These results are for that crystal, and the structure that is given is the one from which it began. The new cell is 0.2% larger, and its gap on the k-mesh is 2.28 eV.", "Of the 4.66 that the ions add to the mean permittivity, 2.13 comes from the vibration at 415 cm⁻¹ (kinetic energy 65% O and 26% Ni), 1.20 from that at 638 cm⁻¹ (85% O and 14% Ge) and 0.93 from that at 321 cm⁻¹ (65% Ni, 24% Ge and 11% O). The lowest vibration that adds 0.1 or more is at 186 cm⁻¹ (62% Ni, 24% Ge and 14% O), and adds 0.40. The polar vibrations' mean frequency, weighted by what each adds and taken over inverse squares, is 360 cm⁻¹.", "The lowest optical vibration's kinetic energy is 90% Ni, and the highest one's 100% O.", "The structure's symmetry forbids piezoelectricity.", "The remaining notes are on the crystal's structure and ground state.", "Learned potentials relaxed some other structures of this formula and put them higher, and DFT didn't calculate them, so one may still be lower."]}, "run_times": {"this_property": ["PBEsol+U single point, 2 runs (28 atoms, spin-polarised): 54 s (36 k-points) and 3.0 min (150 k-points) on 4 vCPUs (AMD EPYC).", "PBEsol+U relaxation (28 atoms, 36 k-points, spin-polarised, 4 steps): 49 s on 16 vCPUs (AMD EPYC).", "PBEsol+U single point with band energies, 2 runs (28 atoms, 150 k-points, spin-polarised): 53 s (bands at 6 k-points) and 1.9 min (bands at 64 k-points) on 16 vCPUs.", "PBEsol+U DFPT Γ-point phonons, permittivity and Born charges with their ground state (28 atoms, 64 k-points, 240-point k-mesh for the field's response in a reduced basis, spin-polarised): 35 min on 32 vCPUs (Intel Xeon).", "Together these used 20 vCPU-hours."]}}